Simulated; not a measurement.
{"formula": "TiTaN2", "space_group": "P4/mmm", "property": "plasma frequency and Fermi velocity", "method": {"name": "r²SCAN", "program": "The DFT code and BoltzTraP2 26.3.1", "known_error": "In our tests on 28 metals, its plasma frequencies missed the measured ones by 13% in the median and were mostly too high, most of all in the magnets Fe and FeSn, at 1.7 and 2.6 times the measured."}, "notes": ["BoltzTraP2 interpolated the bands from 1056 irreducible k-points. The sums over the Fermi surface are at 300 K, without spin–orbit coupling. The plasma frequency is Drude's, unscreened. All electrons are taken to have one mean free path λ, which isn't calculated. Correlations that make electrons heavier are left out."], "structure": {"cell": {"a": 3.061, "c": 4.31}, "sites": [["Ti", "1a", 0, 0, 0], ["Ta", "1d", 0.5, 0.5, 0.5], ["N", "1b", 0, 0, 0.5], ["N", "1c", 0.5, 0.5, 0]], "relaxed_in": "r²SCAN", "starting_structure": "an ordered model of a disordered alloy, made by putting other elements into a structure from the Materials Project or the Crystallography Open Database and relaxing it with the learned potential PET-OMat"}, "values": {"plasma_frequency_eV": 9.57, "rms_fermi_velocity_1e5_m_per_s": 9.2, "resistivity_times_mean_free_path_1e-16_ohm_m2": 5.03, "lowest_plasma_frequency_eV": 9.42, "highest_plasma_frequency_eV": 9.65, "resistivity_times_mean_free_path_along_best_axis_1e-16_ohm_m2": 5.02, "resistivity_times_mean_free_path_along_worst_axis_1e-16_ohm_m2": 5.05}, "ground_state": {"method": "r²SCAN", "program": "dft", "energy_above_hull_meV_per_atom": 154, "magnetic_order": "none"}, "notes_on_the_results": {"notes": ["The plasma frequency is 9.65 eV in the ab plane and 9.42 along c, with a root mean square of 9.57.", "The resistivity times λ is 5.02 × 10⁻¹⁶ Ω m² in the ab plane and 5.05 along c, with a harmonic mean of 5.03."]}, "run_times": {"this_property": ["r²SCAN single point with band energies, 5 runs (4 atoms, 1,134 k-points): from 6 s (bands at 168 k-points) to 9 s (bands at 1,056 k-points) on 4 vCPUs (AMD EPYC), summing to 38 s.", "BoltzTraP2, band interpolation and Boltzmann transport, 3 runs (4 atoms, 6 bands): from 13 s (168 irreducible k-points) to 14 s (1,056 irreducible k-points) on 4 vCPUs (AMD EPYC), summing to 41 s.", "Together these used 5.3 vCPU-minutes."]}}